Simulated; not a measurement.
{"formula": "NaBiCu2F8", "space_group": "I422", "property": "lattice thermal conductivity", "of": {"temperature_K": 600}, "method": {"name": "the phonons' Boltzmann equation with three-phonon, four-phonon and isotope scattering but none by spins, and wave-like tunnelling between branches, on forces from r²SCAN", "program": "The DFT code, phono3py 4.13 and FourPhonon 1.3, with our own scripts for the force constants", "known_error": "In our tests near 300 K, some in PBEsol, crystals that were too anharmonic for this method or had imaginary modes came out at 0.3 to 4 times the measured value."}, "notes": ["The crystal is taken as perfectly ordered, and any mixing of its elements on one kind of site, as in a solid solution, would usually lower the conductivity, and greatly if their masses differ widely.", "The forces are those of the antiferromagnetic state that was calculated, at 0 K. Heat that the spins carry is left out, and so is their scattering of phonons. That scattering would lower the lattice's part, above all where the spins are disordered. In our test at 300 K, MnF₂, MnO and MnTe, and NiO and Fe₂O₃ with a U, came out at 0.7 to 1.4 times their measured conductivities, but Cr₂O₃ at 3.4 times.", "Wavevectors q are in the reciprocal axes of the conventional cell.", "The vibrations are calculated without spin–orbit coupling, which can shift them with such heavy atoms.", "The remaining notes are on the crystal's structure and ground state.", "r²SCAN can choose the wrong magnetic order, or give one to a crystal that really has none."], "caution": "Some of these results are doubtful; see the notes after them.", "values": {"conductivity_W_per_m_K": null}, "structure": {"cell": {"a": 5.432, "c": 10.415}, "sites": [["Na", "2a", 0, 0, 0], ["Bi", "2b", 0, 0, 0.5], ["Cu", "4d", 0, 0.5, 0.25], ["F", "16k", 0.1737, 0.3185, 0.6239]], "relaxed_in": "r²SCAN", "starting_structure": "a calculated one, made by putting other elements into a structure from the Materials Project or the Crystallography Open Database and relaxing it with the learned potential PET-OMat"}, "ground_state": {"method": "r²SCAN", "program": "dft", "energy_above_hull_meV_per_atom": 0, "magnetic_order": "antiferromagnetic"}, "notes_on_the_results": {"notes": ["The conductivity isn't settled, since in displacements as large as thermal motion's at 600 K the cubic forces are 30.4% of the harmonic ones, and we trust force constants of the lattice at rest only up to 30%. The fitted force constants give no imaginary phonon.", "Its phonons' widths are on average 15.4% of their frequencies, counting none as over 100%, where we trust this perturbation theory only up to 8%. Without four-phonon scattering, whose calculated rates are unsure once they are so high, the mean width would be 10.2%. The solution itself came to 0.98 W/(m K), as a mean over directions. That and the figures below may be far off, and count as no values. In our tests, crystals that were too anharmonic mostly came out at 0.4 to 0.9 times their measured conductivities, but CuI at 4 times. The force constants were fitted to the forces in 58 randomly displaced supercells, with Born charges found by perturbation theory with PBEsol+U, on the crystal as relaxed in that, with a U of 7 eV on Cu.", "By direction, the solution came to 0.95 W/(m K) in the plane of a and b, and 1.04 along c.", "The heat capacity is 3.12 MJ/(m³ K). In displacements as large as classical thermal motion's, the cubic forces are 30% of the harmonic ones. The strongest bonds set that figure, which says little of a loosely held atom. Over all the modes, most of which carry little heat, the phonons' widths are on average 15.4% of their frequencies, and would be 10.2% without four-phonon scattering. Four-phonon collisions make 32% of the scattering of those that carry the heat.", "Half of the heat is carried by phonons below 44 cm⁻¹, and nine tenths below 235, in a spectrum that reaches 552 and whose widest gap runs from 412 to 444. Half is carried by free paths of over 3.0 nm, in modes that hold 0.81% of the heat capacity. Half is carried by phonons that are faster than 2.0 km/s, and half by those that live longer than 1.6 ps. These medians follow whichever modes still carry the heat, so more scattering can raise them.", "By frequency, in steps of 50 cm⁻¹ from zero, the shares of the heat are 59, 21, 7, 2, 4, 2 and 2%, with 4% above 350. By branch, counted from the lowest at each wavevector, the first 6 carry 19, 36, 20, 2, 1 and 2%, and the other 30 together 21%.", "These are the 8 modes with the largest shares of the heat on this mesh of 810 wavevectors, each with its number of equivalent wavevectors, its frequency, speed and lifetime, and their joint share: branch 2 at q = (1/9, 0, 1/5), ×8, 22 cm⁻¹, 2.4 km/s, 8.2 ps, 4.8%; branch 3 at q = (1/9, 0, 0), ×4, 28 cm⁻¹, 3.9 km/s, 4.5 ps, 4.3%; branch 3 at q = (0, 0, 1/5), ×2, 33 cm⁻¹, 5.0 km/s, 5.5 ps, 4.0%; branch 3 at q = (1/9, 0, 1/5), ×8, 40 cm⁻¹, 4.0 km/s, 2.0 ps, 3.3%; branch 2 at q = (1/9, 0, 0), ×4, 16 cm⁻¹, 2.3 km/s, 9.5 ps, 3.1%; branch 2 at q = (1/9, 1/9, 1/5), ×8, 28 cm⁻¹, 2.3 km/s, 6.1 ps, 3.0%; branch 1 at q = (1/9, 0, 0), ×4, 14 cm⁻¹, 2.1 km/s, 9.6 ps, 2.8%; branch 2 at q = (1/9, 1/9, 0), ×4, 22 cm⁻¹, 2.3 km/s, 9.3 ps, 2.6%. The modes nearest Γ also stand for the longer waves that the mesh misses, so their shares, and those of the lowest frequencies, depend on the mesh. The four-phonon rates are sampled at random, so the lifetime and share of a mode that is scattered mostly that way can be far off.", "It would be 22% higher without four-phonon scattering, the same with one isotope of each element, and the same by relaxation times, which treat every collision as resisting the flow. Tunnelling between modes gives 59% of it, or 0.58 W/(m K), which is left out of the shares of the heat above. Our own correction for the longest sound waves, which phono3py's mesh samples poorly, gives 5% of the conductivity. In grains of 100 nm, whose walls scatter every phonon, it is 0.95 W/(m K), or 97% as much. That includes 0.58 W/(m K) of tunnelling, which was calculated again with the walls' scattering added to the modes' widths. Of the heat in those grains, tunnelling aside, half is carried below 46 cm⁻¹ and nine tenths below 240, and the lowest three branches carry 72%. With tunnelling, the conductivity within such a grain is 0.92 W/(m K) along a, 0.92 along b and 1.01 along c. Tunnelling isn't calculated again for the mean values without four-phonon scattering and with one isotope of each element, but is held at 0.58 W/(m K).", "By the fitted force constants, the lowest optical mode at Γ is 70 cm⁻¹, with 91% of its kinetic energy on F; and the lowest mode of the waves that double the cell, at the zone-boundary point q = (0, 0, 1), is 21 cm⁻¹, moving the atoms mostly perpendicular to c, with 58% of its kinetic energy on F and 35% on Bi. Under 40 cm⁻¹ the fit can be off by tens of cm⁻¹, and can hide a weak instability. A mode can be low because its atoms are heavy, so these shares needn't show which atom is held most loosely.", "At 600 K its phonons are strongly damped. Heat then also shifts their frequencies, which is left out, and can change the value by a third or more.", "A separate calculation of its harmonic spectrum, by frozen waves, found no imaginary mode at its own wavevectors.", "The remaining notes are on the crystal's structure and ground state.", "Without a U, the gap in r²SCAN of a compound with moments on an open d shell can be several times too narrow."]}, "run_times": {"this_property": ["Drawing of randomly displaced supercells: 2 s on 4 vCPUs (Intel Xeon).", "r²SCAN single point, 62 runs (spin-polarised): from 11 s (72 atoms, 2 k-points) to 2.8 min (120 atoms, 6 k-points) on 16 vCPUs (Intel Xeon), summing to 43 min.", "PBEsol+U single point, 5 runs (24 atoms, spin-polarised): from 16 s (16 k-points, light settings) to 45 s (128 k-points) on 4 vCPUs (Intel Xeon), summing to 2.1 min.", "PBEsol+U search for the lowest filling of the orbitals, 2 runs (24 atoms, 8 k-points, spin-polarised, light settings): 12 to 26 s each on 4 vCPUs (Intel Xeon).", "PBEsol+U relaxation (24 atoms, 36 k-points, spin-polarised, 6 steps): 16 s on 16 vCPUs (Intel Xeon).", "PBEsol+U single point with band energies, 2 runs (24 atoms, 128 k-points, spin-polarised): 26 s (bands at 19 k-points) and 35 s (bands at 43 k-points) on 16 vCPUs (Intel Xeon).", "PBEsol+U DFPT permittivity and Born charges with their ground state (24 atoms, 75 k-points, further k-points of its own for the field's response, spin-polarised): 40 s on 16 vCPUs (Intel Xeon).", "phono3py and FourPhonon, phonon Boltzmann transport with three-phonon scattering and randomly sampled four-phonon processes, after a fit of force constants to given forces (12 atoms, 810 three-phonon q-points): 4.0 min on 16 vCPUs (AMD EPYC).", "Together these used 13 vCPU-hours."]}}